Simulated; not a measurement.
{"formula": "GdScS3", "space_group": "Pnma", "property": "relaxed structure and ground state", "method": {"name": "r²SCAN+D4", "program": "dft", "in_general": "The crystal is relaxed with density functional theory in a plane-wave PAW code, using r²SCAN+D4, with spin. That is r²SCAN, a meta-GGA functional, with the D4 correction for dispersion forces. DFT starts from a learned potential's guess (PET-MAD or PET-OMat) where that lies near the starting structure, and from the starting structure too where the guess goes far. A few collinear magnetic orders are tried wherever a moment survives, and the relaxation keeps the starting symmetry unless such an order lowers it. All this is at 0 K, for perfectly ordered crystals, without zero-point energy, spin–orbit coupling or a Hubbard U. D4 adds an attraction between pairs of atoms, whose strength goes by their elements, their numbers of neighbours and their estimated charges, and a term for triples. For many elements the pairs' strength can change abruptly with the number of neighbours, which put steps of up to 40 meV per atom in the energies of their measured crystals as we scaled the cells. Such steps turned up with Be, Na, Mg, K, Ca, Cr, Mn, Fe, Co, Ni, Rb, Sr, Tc, Ru, Pd, In, Sn, Cs, Ba, Eu, Re, Os, Tl and Pb, though seldom with some of them. Smaller ones, of up to about 7 meV per atom, also turned up with some of the other elements, most often Mo and W."}, "structure": {"cell": {"a": 7.042, "b": 9.482, "c": 6.389}, "sites": [["Gd", "4c", 0.1001, 0.25, 0.4609], ["Sc", "4a", 0, 0, 0], ["S", "4c", 0.4553, 0.25, 0.6397], ["S", "8d", 0.185, 0.5678, 0.6757]], "relaxed_in": "r²SCAN+D4", "starting_structure": "a measured one from the Crystallography Open Database", "before_relaxation": {"space_group": "Pnma", "cell": {"a": 7.036, "b": 9.457, "c": 6.383}, "sites": [["Gd", "4c", 0.0985, 0.25, 0.4626], ["Sc", "4a", 0, 0, 0], ["S", "4c", 0.4553, 0.25, 0.6385], ["S", "8d", 0.1849, 0.5669, 0.6752]]}}, "values": {"volume_Å3_per_atom": 21.33, "density_g_per_cm3": 4.65, "formation_energy_eV_per_atom": -2.319, "band_gap_eV": 2.08, "least_direct_gap_eV": 2.08, "magnetic_order": "antiferromagnetic", "net_spin_moment_μB_per_formula_unit": 0.0, "largest_atomic_spin_moment_μB": 6.97}, "measured": ["Measured at an unlisted temperature: a = 7.036 Å, b = 9.457 Å and c = 6.383 Å (Jin et al., Journal of Solid State Chemistry 182, 1075, 2009; COD 1528608). The relaxed volume is 0.4% larger. In the measured cell, the relaxed fractional coordinates put every atom within 0.02 Å of its measured place."], "notes_on_the_results": {"notes": ["Relaxed GdScS₃: space group Pnma, 20 atoms in the primitive cell, 21.33 Å³ per atom, 4.65 g/cm³", "Neighbours: Gd has 8 S (6 at 2.75 to 2.93 and 2 at 3.36 Å) [1 more S at 3.97 Å]. Sc has 6 S (2 at 2.53, 2 at 2.55 and 2 at 2.57 Å) [ScS₆ octahedron]. S1 has 2 Sc at 2.55 Å and 2 Gd at 2.75 Å. S2 has 2 Sc at 2.53 and 2.57 Å and 3 Gd (1 at 2.79, 1 at 2.93 and 1 at 3.36 Å). The shortest Gd–Sc distance is 3.69 Å.", "Formation energy: −2.319 eV per atom, from ferromagnetic hcp Gd (space group P6_3/mmc), hcp Sc (space group P6_3/mmc, ferromagnetic in r²SCAN+D4, unlike the real metal; the moments lower it by about 40 meV per atom) and orthorhombic S₈ (space group Fddd).", "Magnetism: undecided, since the lowest states are too close to rank with confidence. One has a net moment of 3.5 μB per formula unit, and the results here are for another, which is antiferromagnetic, with no net moment. Spins are parallel out to 4.43 Å, and opposed in all of the Gd–Gd pairs at 4.97 Å and in none at 5.10 Å. The spins form alternating (010) layers, 4.7 Å apart. The pairs that S bridges at over 140° are Gd–S–Gd at 6.09 Å (151°), all opposed. The moments within atomic spheres, whose radii are about 0.4 of each atom's shortest bond and so grow with it, are Gd ±6.97 μB.", "This is the lowest state found from 13 collinear starts. On the structure relaxed from parallel spins, rougher runs with fewer k-points give the states these energies in meV per Gd, by the share of Gd–Gd pairs that are opposed: this order (none at 4.43 Å, all at 4.97 Å, none at 5.10 Å and all at 6.09 Å), −0.5; none at 4.43 Å, half at 4.97 Å, all at 5.10 Å and half at 6.09 Å, −0.4; all at 4.43 Å, none at 4.97 Å, all at 5.10 Å and all at 6.09 Å, −0.4; half at 4.43 Å, half at 4.97 Å, half at 5.10 Å and half at 6.09 Å, −0.3; parallel, 0. With the full k-points, and relaxed only where that promised a gain, this state lies 0.5 meV per Gd below parallel spins. This order promised next to none, so its structure is the one to which the parallel start relaxed. The gap depends on the order: in r²SCAN+D4 and on the same k-points, the other state, with a net moment of 3.5 μB per formula unit, has a gap that is 0.07 eV narrower. In the rougher runs, an opposed order at −0.3 meV per Gd has a gap in r²SCAN+D4 that is 0.12 eV wider than parallel spins'. The list leaves out further states, from −0.3 up.", "Band gap (r²SCAN+D4): 2.08 eV, direct, at Γ."]}, "run_times": {"this_calculation": ["r²SCAN+D4 single point, 7 runs (20 atoms, spin-polarised): from 28 s to 64 s (both of those: 3×3×3 k-mesh, light settings) on 4 vCPUs (Intel Xeon), summing to 4.8 min.", "r²SCAN+D4 single point, 11 runs (spin-polarised): from 11 s (40 atoms, 8 k-points, light settings) to 75 s (40 atoms, 2×2×2 k-mesh, light settings) on 16 vCPUs, summing to 6.4 min.", "r²SCAN+D4 relaxation (20 atoms, 24 k-points, spin-polarised, 5 steps): 29 s on 16 vCPUs (Intel Xeon).", "r²SCAN+D4 single point with band energies, 2 runs (20 atoms, 96 k-points, spin-polarised): 61 s (bands at 57 k-points) and 95 s (bands at 4 k-points) on 16 vCPUs (Intel Xeon).", "Together these used 2.9 vCPU-hours."]}}